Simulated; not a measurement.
{"pair": "H–Rb", "atomic_numbers": [1, 37], "series": ["Short-range repulsion between H and another atom", "Short-range repulsion between Rb and another atom"], "about": "The energy of two neutral atoms as they're pushed together, over that of the separate atoms in the same method. It sets how an ion scatters and slows in plasma etching, sputtering and implantation. Each value is that of the lowest electronic state found with the nuclei at rest. A real collision can be too fast to stay in that state, and can eject electrons, and in a solid the neighbours change the last few eV.", "method": "All-electron calculations in PySCF, spin-unrestricted, with scalar relativity (spin-free X2C), Gaussian nuclei, density fitting and no spin–orbit coupling. The basis is Dyall's uncontracted all-electron triple-zeta one, to which we added even-tempered diffuse functions, and d and f functions in its gaps. It has no counterpoise correction. Of the functionals, r²SCAN is the main one, and only ωB97M-V has a term for dispersion.", "search": "At each distance r²SCAN searched the spins and the numbers of filled σ, π, δ and φ orbitals, in the like double-zeta basis, with real orbitals and the symmetry C2v. It moved one electron at a time, tried the neighbouring distances' configurations and orbitals, and tried opposite spins on the two atoms. The other methods ranked up to twelve of its configurations within 2 eV of its lowest, in that basis. Its own lowest few and each of theirs were then run in the triple-zeta basis, where each method gives its lowest. They all start from r²SCAN's orbitals, so they can miss a state that it puts higher or lacks, as where Hartree–Fock would part the two spins further, or slide into another of the same symmetry. No solution's stability was tested, so one may be a saddle point, and too high. For each free atom, up to eight within 2 eV were run in every method. A d-block atom was also run from every high-spin filling of its s and d orbitals, and of their hybrids. Under about 100 eV, Hartree–Fock then made a like search of its own for the pair, and gives the lower of its two results. MP2 and CCSD(T) weren't run on that search's states.", "correlated_methods": "CCSD(T) is unrestricted MP2 in the triple-zeta basis, plus the difference between CCSD(T) and MP2 in the double-zeta one, without its highest empty orbitals. For the pair it's the lowest over the configurations that are lowest in r²SCAN, ωB97M-V or MP2. A run with an amplitude over 0.6 has broken down, and isn't counted, for the pair or for an atom. CCSD(T) also needs the same Hartree–Fock determinant in both bases. So under 100 eV it isn't given where a jump in the difference between their MP2 correlation energies suggests otherwise, as at about 0.2% of points. MP2 and CCSD(T) correlate the outer 36 of the 38 electrons, and are given only at distances where a gap still lies between those and the rest. In MP2 tests of four heavy pairs that freeze shallow shells, that raised the repulsion by up to 4% at 20 to 110 eV, and by up to 16% at a few eV.", "formulas": "ZBL, Kr–C and Molière aren't calculations of this pair. They're the general screened Coulomb formulas that simulators of sputtering and implantation use, with the last two on Firsov's screening length, as in SDTrimSP's manual (Mutzke et al., report IPP 2019-02).", "numerical_checks": "A sample of 89 pairs was searched again, about twice as widely. Atoms with open d shells are the hardest to search, and there is one such atom in 39 of those pairs, and two in 14. Of the sample's 1845 distances, the second search was over 0.05 eV lower at 5 (at worst by 0.08 eV, for Mg–La at 2.2 Å, or 4% of its energy of 2.11 eV), and the first at 4 (at worst by 0.12 eV, for Br–Zr at 2 Å, or 7.1% of its energy of -1.67 eV). At 24 test geometries of 12 pairs, a much finer grid, exact integrals on the same density, and dropping fewer nearly dependent functions each moved r²SCAN's repulsion by at most 0.004 eV, and at most 0.7%.", "lab_check": "This sort of pair hasn't been checked against measurements, which we have only for pairs of noble gases. Pairs of noble gases missed our check against 26 curves of 14 pairs, which were fitted to the scattering of fast beams between 1954 and 1974, and mostly come from one review (Leonas, Sov. Phys. Usp. 15, 266 (1973)). At the middles of those curves, from 0.4 to 78 eV, r²SCAN's closest approach is off by a mean 5.4% (the mark was 5%, the signed mean is +3.7% and the worst 13%), CCSD(T)'s by 5.4% and the ZBL formula's by 9.7%. In its changes between pairs, of a mean 0.61 Å, r²SCAN is off by 21% (the mark was a third), with the right sign in 219 of the 222 over 0.1 Å.", "doubts": ["Some of these results are doubtful; see the notes after them."], "free_atoms_in_r²SCAN": {"H": {"spin": 1, "highest_filled_level_eV": -8.03}, "Rb": {"spin": 1, "highest_filled_level_eV": -2.49}}, "energies_eV": [{"distance_Å": 0.05, "r²SCAN": 7144.1, "LDA": 7143.9, "PBE0": 7143.9, "ωB97M-V": 7143.8, "Hartree–Fock": 7145.0, "MP2": 7143.7, "CCSD(T)": 7143.5, "ZBL": 7400.7, "Kr–C": 7432.3, "Molière": 7069.0}, {"distance_Å": 0.07, "r²SCAN": 4478.1, "LDA": 4477.6, "PBE0": 4477.8, "ωB97M-V": 4477.6, "Hartree–Fock": 4478.9, "MP2": 4477.5, "CCSD(T)": 4477.3, "ZBL": 4670.1, "Kr–C": 4672.6, "Molière": 4446.8}, {"distance_Å": 0.1, "r²SCAN": 2631.0, "LDA": 2630.1, "PBE0": 2630.6, "ωB97M-V": 2630.4, "Hartree–Fock": 2631.8, "MP2": 2630.3, "CCSD(T)": 2630.1, "ZBL": 2757.3, "Kr–C": 2741.2, "Molière": 2616.6}, {"distance_Å": 0.125, "r²SCAN": 1835.6, "LDA": 1834.6, "PBE0": 1835.2, "ωB97M-V": 1835.0, "Hartree–Fock": 1836.3, "MP2": 1834.8, "CCSD(T)": 1834.7, "ZBL": 1934.5, "Kr–C": 1914.8, "Molière": 1831.4}, {"distance_Å": 0.15, "r²SCAN": 1336.3, "LDA": 1335.5, "PBE0": 1336.0, "ωB97M-V": 1335.8, "Hartree–Fock": 1337.1, "MP2": 1335.6, "CCSD(T)": 1335.4, "ZBL": 1424.0, "Kr–C": 1405.5, "Molière": 1346.3}, {"distance_Å": 0.2, "r²SCAN": 770.2, "LDA": 769.6, "PBE0": 769.9, "ωB97M-V": 769.7, "Hartree–Fock": 770.8, "MP2": 769.4, "CCSD(T)": 769.3, "ZBL": 846.4, "Kr–C": 835.1, "Molière": 802.9}, {"distance_Å": 0.25, "r²SCAN": 485.3, "LDA": 484.7, "PBE0": 485.1, "ωB97M-V": 484.8, "Hartree–Fock": 486.0, "MP2": 484.6, "CCSD(T)": 484.5, "ZBL": 544.9, "Kr–C": 540.2, "Molière": 523.8}, {"distance_Å": 0.3, "r²SCAN": 329.4, "LDA": 328.6, "PBE0": 329.2, "ωB97M-V": 329.0, "Hartree–Fock": 330.3, "MP2": 328.8, "CCSD(T)": 328.7, "ZBL": 369.8, "Kr–C": 369.3, "Molière": 363.5}, {"distance_Å": 0.35, "r²SCAN": 236.6, "LDA": 235.6, "PBE0": 236.4, "ωB97M-V": 236.2, "Hartree–Fock": 237.7, "MP2": 236.1, "CCSD(T)": 236.0, "ZBL": 260.8, "Kr–C": 262.5, "Molière": 263.8}, {"distance_Å": 0.4, "r²SCAN": 176.4, "LDA": 175.3, "PBE0": 176.2, "ωB97M-V": 176.1, "Hartree–Fock": 177.7, "MP2": 175.9, "CCSD(T)": 175.9, "ZBL": 189.4, "Kr–C": 192.0, "Molière": 198.0}, {"distance_Å": 0.45, "r²SCAN": 134.4, "LDA": 133.3, "PBE0": 134.3, "ωB97M-V": 134.1, "Hartree–Fock": 135.8, "MP2": 134.0, "CCSD(T)": 134.0, "ZBL": 141.0, "Kr–C": 143.7, "Molière": 152.5}, {"distance_Å": 0.5, "r²SCAN": 103.6, "LDA": 102.5, "PBE0": 103.5, "ωB97M-V": 103.3, "Hartree–Fock": 105.1, "MP2": 103.3, "CCSD(T)": 103.3, "ZBL": 107.0, "Kr–C": 109.5, "Molière": 119.7}, {"distance_Å": 0.6, "r²SCAN": 62.97, "LDA": 62.08, "PBE0": 62.91, "ωB97M-V": 62.69, "Hartree–Fock": 64.41, "MP2": 62.79, "CCSD(T)": 62.74, "ZBL": 64.64, "Kr–C": 66.43, "Molière": 77.04}, {"distance_Å": 0.7, "r²SCAN": 39.49, "LDA": 38.76, "PBE0": 39.49, "ωB97M-V": 39.26, "Hartree–Fock": 40.78, "MP2": 39.6, "CCSD(T)": 39.37, "ZBL": 41.05, "Kr–C": 42.21, "Molière": 51.56}, {"distance_Å": 0.8, "r²SCAN": 25.48, "LDA": 25.1, "PBE0": 25.61, "ωB97M-V": 25.72, "Hartree–Fock": 26.73, "MP2": 25.9, "CCSD(T)": 25.82, "ZBL": 27.08, "Kr–C": 27.8, "Molière": 35.43}, {"distance_Å": 0.9, "r²SCAN": 17.09, "LDA": 16.73, "PBE0": 17.21, "ωB97M-V": 17.35, "Hartree–Fock": 18.32, "MP2": 17.54, "CCSD(T)": 17.44, "ZBL": 18.39, "Kr–C": 18.85, "Molière": 24.8}, {"distance_Å": 1.0, "r²SCAN": 11.92, "LDA": 11.33, "PBE0": 12.0, "ωB97M-V": 12.02, "Hartree–Fock": 13.13, "MP2": 12.34, "CCSD(T)": 12.11, "ZBL": 12.78, "Kr–C": 13.08, "Molière": 17.6}, {"distance_Å": 1.1, "r²SCAN": 8.239, "LDA": 7.623, "PBE0": 8.322, "ωB97M-V": 8.29, "Hartree–Fock": 9.694, "MP2": 8.548, "CCSD(T)": 8.393, "ZBL": 9.051, "Kr–C": 9.255, "Molière": 12.63}, {"distance_Å": 1.2, "r²SCAN": 5.594, "LDA": 5.014, "PBE0": 5.674, "ωB97M-V": 5.632, "Hartree–Fock": 7.212, "MP2": 5.923, "CCSD(T)": 5.772, "ZBL": 6.514, "Kr–C": 6.649, "Molière": 9.137}, {"distance_Å": 1.3, "r²SCAN": 3.654, "LDA": 3.11, "PBE0": 3.727, "ωB97M-V": 3.662, "Hartree–Fock": 5.341, "MP2": 3.978, "CCSD(T)": 3.822, "ZBL": 4.753, "Kr–C": 4.837, "Molière": 6.659}, {"distance_Å": 1.4, "r²SCAN": 2.191, "LDA": 1.688, "PBE0": 2.259, "ωB97M-V": 2.167, "Hartree–Fock": 3.815, "MP2": 2.5, "CCSD(T)": 2.333, "ZBL": 3.511, "Kr–C": 3.556, "Molière": 4.882}, {"distance_Å": 1.5, "r²SCAN": 1.076, "LDA": 0.616, "PBE0": 1.142, "ωB97M-V": 1.023, "Hartree–Fock": 2.582, "MP2": 1.366, "CCSD(T)": 1.188, "ZBL": 2.622, "Kr–C": 2.637, "Molière": 3.598}, {"distance_Å": 1.6, "r²SCAN": 0.228, "LDA": -0.192, "PBE0": 0.293, "ωB97M-V": 0.149, "Hartree–Fock": 1.624, "MP2": 0.499, "CCSD(T)": 0.31, "ZBL": 1.978, "Kr–C": 1.969, "Molière": 2.664}, {"distance_Å": 1.8, "r²SCAN": -0.886, "LDA": -1.232, "PBE0": -0.818, "ωB97M-V": -1.004, "Hartree–Fock": 0.327, "MP2": -0.64, "CCSD(T)": -0.85, "ZBL": 1.157, "Kr–C": 1.117, "Molière": 1.476}, {"distance_Å": 2.0, "r²SCAN": -1.471, "LDA": -1.755, "PBE0": -1.393, "ωB97M-V": -1.609, "Hartree–Fock": -0.385, "MP2": -1.232, "CCSD(T)": -1.459, "ZBL": 0.699, "Kr–C": 0.645, "Molière": 0.829}], "closest_approach": {"about": "The turning point of a head-on collision with that energy in the centre-of-mass frame, by interpolating each method's energies.", "values": [{"energy_eV": 1, "distance_Å": {"r²SCAN": 1.508, "LDA": 1.461, "PBE0": 1.515, "ωB97M-V": 1.502, "Hartree–Fock": 1.682, "MP2": 1.539, "CCSD(T)": 1.519, "ZBL": 1.857, "Kr–C": 1.84, "Molière": 1.934}, "formulas'_errors_in_%_of_r²SCAN's_distance": {"ZBL": 23.1, "Kr–C": 22.0, "Molière": 28.3}, "of_the_methods_but_Hartree–Fock": {"spread_in_%_of_r²SCAN's_distance": 5.2, "against_ZBL": "all stop the atoms closer together"}}, {"energy_eV": 3, "distance_Å": {"r²SCAN": 1.341, "LDA": 1.307, "PBE0": 1.346, "ωB97M-V": 1.341, "Hartree–Fock": 1.463, "MP2": 1.363, "CCSD(T)": 1.352, "ZBL": 1.453, "Kr–C": 1.457, "Molière": 1.56}, "formulas'_errors_in_%_of_r²SCAN's_distance": {"ZBL": 8.4, "Kr–C": 8.6, "Molière": 16.3}, "of_the_methods_but_Hartree–Fock": {"spread_in_%_of_r²SCAN's_distance": 4.2, "against_ZBL": "all stop the atoms closer together"}}, {"energy_eV": 10, "distance_Å": {"r²SCAN": 1.048, "LDA": 1.032, "PBE0": 1.05, "ωB97M-V": 1.05, "Hartree–Fock": 1.09, "MP2": 1.057, "CCSD(T)": 1.052, "ZBL": 1.071, "Kr–C": 1.077, "Molière": 1.172}, "formulas'_errors_in_%_of_r²SCAN's_distance": {"ZBL": 2.2, "Kr–C": 2.8, "Molière": 11.8}, "of_the_methods_but_Hartree–Fock": {"spread_in_%_of_r²SCAN's_distance": 2.4, "against_ZBL": "all stop the atoms closer together"}}, {"energy_eV": 30, "distance_Å": {"r²SCAN": 0.762, "LDA": 0.758, "PBE0": 0.762, "ωB97M-V": 0.763, "Hartree–Fock": 0.772, "MP2": 0.764, "CCSD(T)": 0.763, "ZBL": 0.775, "Kr–C": 0.781, "Molière": 0.846}, "formulas'_errors_in_%_of_r²SCAN's_distance": {"ZBL": 1.7, "Kr–C": 2.6, "Molière": 11.1}, "of_the_methods_but_Hartree–Fock": {"spread_in_%_of_r²SCAN's_distance": 0.8, "against_ZBL": "all stop the atoms closer together"}}, {"energy_eV": 100, "distance_Å": {"r²SCAN": 0.507, "LDA": 0.505, "PBE0": 0.507, "ωB97M-V": 0.506, "Hartree–Fock": 0.51, "MP2": 0.506, "CCSD(T)": 0.506, "ZBL": 0.513, "Kr–C": 0.517, "Molière": 0.539}, "formulas'_errors_in_%_of_r²SCAN's_distance": {"ZBL": 1.2, "Kr–C": 2.1, "Molière": 6.4}, "of_the_methods_but_Hartree–Fock": {"spread_in_%_of_r²SCAN's_distance": 0.4, "against_ZBL": "all stop the atoms closer together"}}, {"energy_eV": 300, "distance_Å": {"r²SCAN": 0.3134, "LDA": 0.313, "PBE0": 0.3133, "ωB97M-V": 0.3132, "Hartree–Fock": 0.3139, "MP2": 0.3131, "CCSD(T)": 0.3131, "ZBL": 0.3294, "Kr–C": 0.3299, "Molière": 0.3292}, "formulas'_errors_in_%_of_r²SCAN's_distance": {"ZBL": 5.1, "Kr–C": 5.2, "Molière": 5.0}, "of_the_methods_but_Hartree–Fock": {"spread_in_%_of_r²SCAN's_distance": 0.1, "against_ZBL": "all stop the atoms closer together"}}, {"energy_eV": 1000, "distance_Å": {"r²SCAN": 0.1751, "LDA": 0.175, "PBE0": 0.1751, "ωB97M-V": 0.175, "Hartree–Fock": 0.1751, "MP2": 0.175, "CCSD(T)": 0.175, "ZBL": 0.1829, "Kr–C": 0.1815, "Molière": 0.1775}, "formulas'_errors_in_%_of_r²SCAN's_distance": {"ZBL": 4.5, "Kr–C": 3.7, "Molière": 1.4}, "of_the_methods_but_Hartree–Fock": {"spread_in_%_of_r²SCAN's_distance": 0.0, "against_ZBL": "all stop the atoms closer together"}}, {"energy_eV": 3000, "distance_Å": {"r²SCAN": 0.0918, "LDA": 0.0918, "PBE0": 0.0918, "ωB97M-V": 0.0918, "Hartree–Fock": 0.0918, "MP2": 0.0918, "CCSD(T)": 0.0918, "ZBL": 0.0946, "Kr–C": 0.0943, "Molière": 0.0915}, "formulas'_errors_in_%_of_r²SCAN's_distance": {"ZBL": 3.1, "Kr–C": 2.8, "Molière": -0.4}, "of_the_methods_but_Hartree–Fock": {"spread_in_%_of_r²SCAN's_distance": 0.0, "against_ZBL": "all stop the atoms closer together"}}]}, "momentum_transfer_cross_section": {"about": "The classical scattering integral of 1 − cos θ over the impact area, at that energy in the centre-of-mass frame, by our own quadrature. A calculated curve counts only where it's positive, so the pair's attraction is left out. The nuclear stopping is the energy that the moving atom loses to one at rest, integrated over the impact area, and so is that area times half its loss in a head-on collision. It's for the elements' mean masses, and leaves out electronic stopping.", "values": [{"energy_eV": 100, "area_Å²": {"r²SCAN": 1.08, "LDA": 1.07, "PBE0": 1.08, "ωB97M-V": 1.08, "Hartree–Fock": 1.1, "MP2": 1.08, "CCSD(T)": 1.08, "ZBL": 1.1, "Kr–C": 1.12, "Molière": 1.27}, "formulas'_errors_in_%_of_r²SCAN's_area": {"ZBL": 1.4, "Kr–C": 3.3, "Molière": 17.1}, "nuclear_stopping": {"H on Rb": {"energy_in_the_laboratory_eV": 101, "eV_Å²": {"r²SCAN": 2.53, "ZBL": 2.56}}, "Rb on H": {"energy_in_the_laboratory_eV": 8579, "eV_Å²": {"r²SCAN": 214.0, "ZBL": 217.0}}}}, {"energy_eV": 300, "area_Å²": {"r²SCAN": 0.458, "LDA": 0.456, "PBE0": 0.458, "ωB97M-V": 0.457, "Hartree–Fock": 0.46, "MP2": 0.457, "CCSD(T)": 0.457, "ZBL": 0.484, "Kr–C": 0.49, "Molière": 0.511}, "formulas'_errors_in_%_of_r²SCAN's_area": {"ZBL": 5.6, "Kr–C": 6.9, "Molière": 11.5}, "nuclear_stopping": {"H on Rb": {"energy_in_the_laboratory_eV": 304, "eV_Å²": {"r²SCAN": 3.2, "ZBL": 3.38}}, "Rb on H": {"energy_in_the_laboratory_eV": 25737, "eV_Å²": {"r²SCAN": 272.0, "ZBL": 287.0}}}}, {"energy_eV": 1000, "area_Å²": {"r²SCAN": 0.151, "LDA": 0.151, "PBE0": 0.151, "ωB97M-V": 0.151, "Hartree–Fock": 0.151, "MP2": 0.151, "CCSD(T)": 0.151, "ZBL": 0.167, "Kr–C": 0.165, "Molière": 0.161}, "formulas'_errors_in_%_of_r²SCAN's_area": {"ZBL": 10.2, "Kr–C": 9.5, "Molière": 6.8}, "nuclear_stopping": {"H on Rb": {"energy_in_the_laboratory_eV": 1012, "eV_Å²": {"r²SCAN": 3.52, "ZBL": 3.88}}, "Rb on H": {"energy_in_the_laboratory_eV": 85789, "eV_Å²": {"r²SCAN": 299.0, "ZBL": 329.0}}}}, {"energy_eV": 3000, "area_Å²": {"r²SCAN": 0.0479, "LDA": 0.0479, "PBE0": 0.0479, "ωB97M-V": 0.0479, "Hartree–Fock": 0.0479, "MP2": 0.0479, "CCSD(T)": 0.0479, "ZBL": 0.0516, "Kr–C": 0.051, "Molière": 0.0485}, "formulas'_errors_in_%_of_r²SCAN's_area": {"ZBL": 7.6, "Kr–C": 6.4, "Molière": 1.4}, "nuclear_stopping": {"H on Rb": {"energy_in_the_laboratory_eV": 3035, "eV_Å²": {"r²SCAN": 3.35, "ZBL": 3.61}}, "Rb on H": {"energy_in_the_laboratory_eV": 257368, "eV_Å²": {"r²SCAN": 284.0, "ZBL": 306.0}}}}]}, "electronic_states": {"about": "In r²SCAN. The screening is the energy as a share of the bare nuclei's repulsion. The spin is the excess of electrons with one spin over those with the other, or 2S. Where S² is well over S(S + 1), the determinant mixes several spin states, and its spin needn't be the true ground state's. Other methods' spins are given where their lowest configuration's differs. A dipole is positive if the second atom's end is. The next configuration's energy is over the lowest's, and is given only where one that was run lies within 1 eV. It has to differ in its numbers of σ, π, δ or φ electrons, or of doubly filled orbitals.", "values": [{"distance_Å": 0.05, "screening": 0.67, "electrons": "18 σ, 16 π, 4 δ", "spin": 0, "S²": 0.0, "highest_filled_level_eV": -3.55, "dipole_D": 0.5, "starts_tried": 11}, {"distance_Å": 0.07, "screening": 0.588, "electrons": "18 σ, 16 π, 4 δ", "spin": 0, "S²": 0.0, "highest_filled_level_eV": -3.55, "dipole_D": 0.5, "starts_tried": 12}, {"distance_Å": 0.1, "screening": 0.494, "electrons": "18 σ, 16 π, 4 δ", "spin": 0, "S²": 0.0, "highest_filled_level_eV": -3.54, "dipole_D": 0.5, "next_configuration_eV": 0.91, "starts_tried": 12}, {"distance_Å": 0.125, "screening": 0.431, "electrons": "18 σ, 16 π, 4 δ", "spin": 0, "S²": 0.0, "highest_filled_level_eV": -3.53, "dipole_D": 0.64, "next_configuration_eV": 0.81, "starts_tried": 12}, {"distance_Å": 0.15, "screening": 0.376, "electrons": "18 σ, 16 π, 4 δ", "spin": 0, "S²": 0.0, "highest_filled_level_eV": -3.51, "dipole_D": 0.83, "next_configuration_eV": 0.78, "starts_tried": 12}, {"distance_Å": 0.2, "screening": 0.289, "electrons": "18 σ, 16 π, 4 δ", "spin": 0, "S²": 0.0, "highest_filled_level_eV": -3.51, "dipole_D": 1.01, "next_configuration_eV": 0.84, "starts_tried": 12}, {"distance_Å": 0.25, "screening": 0.228, "electrons": "18 σ, 16 π, 4 δ", "spin": 0, "S²": 0.0, "highest_filled_level_eV": -3.51, "dipole_D": 1.04, "next_configuration_eV": 0.91, "starts_tried": 12}, {"distance_Å": 0.3, "screening": 0.185, "electrons": "18 σ, 16 π, 4 δ", "spin": 0, "S²": 0.0, "highest_filled_level_eV": -3.51, "dipole_D": 1.13, "next_configuration_eV": 0.94, "starts_tried": 12}, {"distance_Å": 0.35, "screening": 0.155, "electrons": "18 σ, 16 π, 4 δ", "spin": 0, "S²": 0.0, "highest_filled_level_eV": -3.51, "dipole_D": 1.37, "next_configuration_eV": 0.92, "starts_tried": 12}, {"distance_Å": 0.4, "screening": 0.132, "electrons": "18 σ, 16 π, 4 δ", "spin": 0, "S²": 0.0, "highest_filled_level_eV": -3.48, "dipole_D": 1.77, "next_configuration_eV": 0.85, "starts_tried": 12}, {"distance_Å": 0.45, "screening": 0.113, "electrons": "18 σ, 16 π, 4 δ", "spin": 0, "S²": 0.0, "highest_filled_level_eV": -3.43, "dipole_D": 2.28, "next_configuration_eV": 0.74, "starts_tried": 12}, {"distance_Å": 0.5, "screening": 0.0972, "electrons": "18 σ, 16 π, 4 δ", "spin": 0, "S²": 0.0, "highest_filled_level_eV": -3.36, "dipole_D": 2.78, "next_configuration_eV": 0.61, "starts_tried": 12}, {"distance_Å": 0.6, "screening": 0.0709, "electrons": "18 σ, 16 π, 4 δ", "spin": 0, "S²": 0.0, "highest_filled_level_eV": -3.21, "dipole_D": 3.35, "next_configuration_eV": 0.32, "starts_tried": 12}, {"distance_Å": 0.7, "screening": 0.0519, "electrons": "18 σ, 16 π, 4 δ", "spin": 2, "S²": 2.0, "highest_filled_level_eV": -2.46, "dipole_D": -0.49, "spin_in_other_methods": {"LDA": 0, "PBE0": 0, "ωB97M-V": 0, "MP2": 0, "CCSD(T)": 0}, "next_configuration_eV": 0.02, "starts_tried": 13}, {"distance_Å": 0.8, "screening": 0.0383, "electrons": "18 σ, 16 π, 4 δ", "spin": 2, "S²": 2.0, "highest_filled_level_eV": -2.75, "dipole_D": 0.45, "starts_tried": 13}, {"distance_Å": 0.9, "screening": 0.0289, "electrons": "18 σ, 16 π, 4 δ", "spin": 2, "S²": 2.0, "highest_filled_level_eV": -2.79, "dipole_D": 1.12, "starts_tried": 13}, {"distance_Å": 1.0, "screening": 0.0224, "electrons": "18 σ, 16 π, 4 δ", "spin": 0, "S²": 0.66, "highest_filled_level_eV": -2.8, "dipole_D": 0.97, "spin_in_other_methods": {"Hartree–Fock": 2}, "next_configuration_eV": 0.01, "starts_tried": 13}, {"distance_Å": 1.1, "screening": 0.017, "electrons": "18 σ, 16 π, 4 δ", "spin": 0, "S²": 0.0, "highest_filled_level_eV": -2.66, "dipole_D": 0.9, "next_configuration_eV": 0.38, "starts_tried": 8}, {"distance_Å": 1.2, "screening": 0.0126, "electrons": "18 σ, 16 π, 4 δ", "spin": 0, "S²": 0.0, "highest_filled_level_eV": -2.74, "dipole_D": 1.56, "next_configuration_eV": 0.81, "starts_tried": 8}, {"distance_Å": 1.3, "screening": 0.00892, "electrons": "18 σ, 16 π, 4 δ", "spin": 0, "S²": 0.0, "highest_filled_level_eV": -2.87, "dipole_D": 2.29, "starts_tried": 8}, {"distance_Å": 1.4, "screening": 0.00576, "electrons": "18 σ, 16 π, 4 δ", "spin": 0, "S²": 0.0, "highest_filled_level_eV": -3.0, "dipole_D": 3.02, "starts_tried": 8}, {"distance_Å": 1.5, "screening": 0.00303, "electrons": "18 σ, 16 π, 4 δ", "spin": 0, "S²": 0.0, "highest_filled_level_eV": -3.12, "dipole_D": 3.72, "starts_tried": 8}, {"distance_Å": 1.6, "screening": 0.000685, "electrons": "18 σ, 16 π, 4 δ", "spin": 0, "S²": 0.0, "highest_filled_level_eV": -3.22, "dipole_D": 4.37, "starts_tried": 8}, {"distance_Å": 1.8, "screening": -0.00299, "electrons": "18 σ, 16 π, 4 δ", "spin": 0, "S²": 0.0, "highest_filled_level_eV": -3.34, "dipole_D": 5.53, "starts_tried": 8}, {"distance_Å": 2.0, "screening": -0.00552, "electrons": "18 σ, 16 π, 4 δ", "spin": 0, "S²": 0.0, "highest_filled_level_eV": -3.36, "dipole_D": 6.53, "starts_tried": 8}]}, "convergence_with_the_basis": [{"distance_Å": 0.1, "r²SCAN_eV": {"double_zeta": 2632.4, "triple_zeta": 2631.0, "quadruple_zeta": 2630.8}, "triple_over_quadruple_in_%": 0.0}, {"distance_Å": 0.3, "r²SCAN_eV": {"double_zeta": 329.9, "triple_zeta": 329.4, "quadruple_zeta": 329.3}, "triple_over_quadruple_in_%": 0.0}, {"distance_Å": 0.8, "r²SCAN_eV": {"double_zeta": 25.65, "triple_zeta": 25.48, "quadruple_zeta": 25.42}, "triple_over_quadruple_in_%": 0.2}, {"distance_Å": 1.3, "r²SCAN_eV": {"double_zeta": 3.699, "triple_zeta": 3.654, "quadruple_zeta": 3.645}, "triple_over_quadruple_in_%": 0.2}], "against_VASP": {"about": "How close VASP's PAW files can come. These are other runs than those above: r²SCAN without spin and with Fermi smearing of 0.3 eV, for the pair and its atoms, so that both codes treat spin and occupations alike. The values are free energies. VASP had its PBE-made files, a cubic box of 11 Å and the stated cutoff. Its error is against PySCF with all electrons, and includes those of its frozen cores, its overlapping spheres, its cutoff and its box, and that of PySCF's basis. The box's reached 3.5% in tests with Cs, at 3 eV. VASP's error is given as a percentage only where the all-electron repulsion is over 3 eV. A null is a run that didn't converge or finish, as VASP's may not where its spheres overlap far.", "values": [{"distance_Å": 0.4, "all_electrons_eV": 175.6, "VASP_eV": {"H and Rb_pv at 400 eV": 131.8, "H and Rb_sv at 400 eV": 139.4, "H_h_GW and Rb_sv_GW at 900 eV": null}, "error_in_%": {"H and Rb_pv at 400 eV": -24.9, "H and Rb_sv at 400 eV": -20.6}}, {"distance_Å": 0.45, "all_electrons_eV": 133.6, "VASP_eV": {"H and Rb_pv at 400 eV": 105.9, "H and Rb_sv at 400 eV": 111.1, "H_h_GW and Rb_sv_GW at 900 eV": null}, "error_in_%": {"H and Rb_pv at 400 eV": -20.7, "H and Rb_sv at 400 eV": -16.8}}, {"distance_Å": 0.5, "all_electrons_eV": 102.8, "VASP_eV": {"H and Rb_pv at 400 eV": 85.85, "H and Rb_sv at 400 eV": 89.46, "H_h_GW and Rb_sv_GW at 900 eV": 84.79}, "error_in_%": {"H and Rb_pv at 400 eV": -16.5, "H and Rb_sv at 400 eV": -12.9, "H_h_GW and Rb_sv_GW at 900 eV": -17.5}}, {"distance_Å": 0.6, "all_electrons_eV": 62.11, "VASP_eV": {"H and Rb_pv at 400 eV": 57.31, "H and Rb_sv at 400 eV": 59.01, "H_h_GW and Rb_sv_GW at 900 eV": 57.17}, "error_in_%": {"H and Rb_pv at 400 eV": -7.7, "H and Rb_sv at 400 eV": -5.0, "H_h_GW and Rb_sv_GW at 900 eV": -8.0}}, {"distance_Å": 0.7, "all_electrons_eV": 38.57, "VASP_eV": {"H and Rb_pv at 400 eV": 38.84, "H and Rb_sv at 400 eV": 39.25, "H_h_GW and Rb_sv_GW at 900 eV": 37.5}, "error_in_%": {"H and Rb_pv at 400 eV": 0.7, "H and Rb_sv at 400 eV": 1.8, "H_h_GW and Rb_sv_GW at 900 eV": -2.8}}, {"distance_Å": 0.8, "all_electrons_eV": 24.8, "VASP_eV": {"H and Rb_pv at 400 eV": 26.64, "H and Rb_sv at 400 eV": 26.29, "H_h_GW and Rb_sv_GW at 900 eV": 24.74}, "error_in_%": {"H and Rb_pv at 400 eV": 7.4, "H and Rb_sv at 400 eV": 6.0, "H_h_GW and Rb_sv_GW at 900 eV": -0.2}}, {"distance_Å": 0.9, "all_electrons_eV": 16.45, "VASP_eV": {"H and Rb_pv at 400 eV": 18.41, "H and Rb_sv at 400 eV": 17.67, "H_h_GW and Rb_sv_GW at 900 eV": 16.6}, "error_in_%": {"H and Rb_pv at 400 eV": 11.9, "H and Rb_sv at 400 eV": 7.5, "H_h_GW and Rb_sv_GW at 900 eV": 0.9}}, {"distance_Å": 1.0, "all_electrons_eV": 11.07, "VASP_eV": {"H and Rb_pv at 400 eV": 12.7, "H and Rb_sv at 400 eV": 11.85, "H_h_GW and Rb_sv_GW at 900 eV": 11.21}, "error_in_%": {"H and Rb_pv at 400 eV": 14.8, "H and Rb_sv at 400 eV": 7.1, "H_h_GW and Rb_sv_GW at 900 eV": 1.3}}, {"distance_Å": 1.1, "all_electrons_eV": 7.412, "VASP_eV": {"H and Rb_pv at 400 eV": 8.655, "H and Rb_sv at 400 eV": 7.865, "H_h_GW and Rb_sv_GW at 900 eV": 7.504}, "error_in_%": {"H and Rb_pv at 400 eV": 16.8, "H and Rb_sv at 400 eV": 6.1, "H_h_GW and Rb_sv_GW at 900 eV": 1.2}}, {"distance_Å": 1.2, "all_electrons_eV": 4.812, "VASP_eV": {"H and Rb_pv at 400 eV": 5.718, "H and Rb_sv at 400 eV": 5.078, "H_h_GW and Rb_sv_GW at 900 eV": 4.874}, "error_in_%": {"H and Rb_pv at 400 eV": 18.8, "H and Rb_sv at 400 eV": 5.5, "H_h_GW and Rb_sv_GW at 900 eV": 1.3}}, {"distance_Å": 1.3, "all_electrons_eV": 2.893, "VASP_eV": {"H and Rb_pv at 400 eV": 3.543, "H and Rb_sv at 400 eV": 3.068, "H_h_GW and Rb_sv_GW at 900 eV": 2.949}}, {"distance_Å": 1.4, "all_electrons_eV": 1.441, "VASP_eV": {"H and Rb_pv at 400 eV": 1.912, "H and Rb_sv at 400 eV": 1.577, "H_h_GW and Rb_sv_GW at 900 eV": 1.503}}, {"distance_Å": 1.5, "all_electrons_eV": 0.332, "VASP_eV": {"H and Rb_pv at 400 eV": 0.683, "H and Rb_sv at 400 eV": 0.449, "H_h_GW and Rb_sv_GW at 900 eV": 0.401}}]}, "notes_on_the_results": {"doubts": ["At 0.7 Å a coupled-cluster amplitude is over 0.25, so one determinant describes the pair poorly, and MP2 and CCSD(T) are less sure there."]}, "run_times": ["a free atom's levels in PySCF, in r²SCAN and then Hartree–Fock, to choose its frozen core, 2 runs (1 atoms): 2 to 5 s each on 16 vCPUs (AMD EPYC).", "all-electron runs of a free atom in PySCF: a search of its configurations in r²SCAN, and then LDA, PBE0, ωB97M-V, Hartree–Fock, MP2 and CCSD(T), 2 runs (1 atoms): 9 to 109 s each on 16 vCPUs (AMD EPYC, Intel Xeon).", "all-electron runs of the pair at each distance in PySCF: a search of its configurations in r²SCAN, and then LDA, PBE0, ωB97M-V, Hartree–Fock, MP2 and CCSD(T) (2 atoms): 2,403 s on 16 vCPUs (AMD EPYC).", "a search of the pair's configurations, in all-electron Hartree–Fock in PySCF (2 atoms): 175 s on 16 vCPUs (Intel Xeon).", "all-electron r²SCAN single points without spin in PySCF, of the pair and its atoms (2 atoms): 36 s on 16 vCPUs (AMD EPYC)."]}